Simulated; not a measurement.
{"formula": "K2MoOS3", "space_group": "Pnma", "property": "spin–orbit splittings at the band edges", "method": {"name": "r²SCAN with spin–orbit coupling", "program": "dft", "known_error": "In our tests on 11 semiconductors with no atom heavier than tellurium, r²SCAN's split-off energies were typically 5% under the measured ones (in Carrier and Wei, arXiv:cond-mat/0403409), while its gaps are usually too narrow, and its spin splittings have had only one test against measurement (Sakano et al., arXiv:1205.3005)."}, "notes": ["The bands, and so the gap, were made self-consistent with spin–orbit coupling, with no atom moved.", "The crystal has an inversion, which with time reversal keeps every level twofold, so no band's spins are split.", "The remaining notes are on the crystal's structure and ground state.", "The gap in r²SCAN+rVV10 is typically 20 to 30% too narrow, by our tests."], "values": {"r²SCAN_gap_without_the_coupling_eV": 1.89, "r²SCAN_gap_with_the_coupling_eV": 1.88, "valence_top_at": "Γ", "conduction_bottom_at": "Γ", "valence_spin_splitting_meV": 0, "valence_spin_splitting_coefficient_α_eV_Å": 0, "conduction_spin_splitting_meV": 0, "conduction_spin_splitting_coefficient_α_eV_Å": 0}, "structure": {"cell": {"a": 9.014, "b": 6.993, "c": 11.16}, "sites": [["K", "4c", 0.049, 0.25, 0.1912], ["K", "4c", 0.3431, 0.25, 0.8729], ["Mo", "4c", 0.2611, 0.25, 0.5443], ["O", "4c", 0.2454, 0.25, 0.3893], ["S", "4c", 0.4958, 0.25, 0.5986], ["S", "8d", 0.1523, 0.5028, 0.6217]], "relaxed_in": "r²SCAN+rVV10", "starting_structure": "a calculated one from the Open Quantum Materials Database"}, "ground_state": {"method": "r²SCAN+rVV10", "program": "dft", "energy_above_hull_meV_per_atom": 11, "magnetic_order": "none"}, "notes_on_the_results": {"notes": ["Without the coupling, the valence edge at Γ has three levels within 129 meV. With it, the second pair of levels there lies 23 meV lower than the first, and the third 138 meV lower. The closest fit to one threefold level has a split-off energy of 31 meV. That doesn't count as a value, since unrelated levels can fit so small an energy by chance.", "Without the coupling, the conduction edge isn't a threefold level that lies clear of the other bands, so it gets no split-off energy."]}, "run_times": {"this_property": ["r²SCAN single point (28 atoms, 18 k-points): 21 s on 4 vCPUs (Intel Xeon).", "r²SCAN single point (28 atoms, 60 k-points): 18 s on 16 vCPUs (Intel Xeon).", "r²SCAN single point with band energies (28 atoms, 18 k-points, bands at 40 k-points): 18 s on 16 vCPUs (Intel Xeon).", "r²SCAN single point with band energies (28 atoms, 18 k-points, bands at 4 k-points): 81 s on 4 vCPUs (Intel Xeon).", "r²SCAN+SOC single point with band energies (28 atoms, 18 k-points, with a search for the band edges over many further k-points): 39 s on 16 vCPUs (Intel Xeon).", "Together these used 27 vCPU-minutes."]}}